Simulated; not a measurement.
{"formula": "NaRuF6", "space_group": "R-3", "property": "refractive index and optical absorption", "method": {"name": "r²SCAN by independent particles, moved to HSE06's gap, without excitons, local fields, phonons or spin–orbit coupling", "program": "dft", "known_error": "We have no test on magnets, and in our tests on 54 other crystals with direct gaps over 1.2 eV, it missed the refractive index measured below the gap by 3% on average."}, "notes": ["In a magnet one shift for all transitions is crude, and those within an ion's own shell, which colour many such crystals, are missing.", "The onsets share the error of HSE06's gap. In our one test on a magnet of a 4d or 5d metal HSE06's gap was about 2 eV wider than the measured one, and in 44 magnetic insulators of 3d metals it missed by 0.7 eV on average.", "The remaining notes are on the crystal's structure and ground state.", "r²SCAN can choose the wrong magnetic order, or give one to a crystal that really has none."], "caution": "Some of these results are doubtful; see the notes after them.", "structure": {"cell": {"a": 5.233, "c": 14.731}, "sites": [["Na", "3a", 0, 0, 0], ["Ru", "3b", 0, 0, 0.5], ["F", "18f", -0.0119, 0.2843, 0.4264]], "relaxed_in": "r²SCAN", "starting_structure": "a guess, made by putting other elements into another crystal's structure, and relaxing or resizing it with learned potentials"}, "values": {"refractive_index_at_long_wavelengths": 1.61, "electronic_permittivity": 2.59, "refractive_index_at_589_nm": 1.64, "birefringence_at_long_wavelengths": 0.005, "birefringence_at_589_nm": 0.005, "abbe_number": 26, "onset_of_direct_absorption_at_1_per_μm_eV": 3.88, "onset_above_band_gap_eV": 0.08, "onset_of_direct_absorption_at_10_per_μm_eV": 3.98, "direct_absorption_at_589_nm_per_μm": 0, "efficiency_of_an_ideal_solar_cell_0.5_μm_thick_by_direct_absorption_percent": 0.1}, "ground_state": {"method": "r²SCAN", "program": "dft", "energy_above_hull_meV_per_atom": 0, "magnetic_order": "antiferromagnetic"}, "notes_on_the_results": {"notes": ["Every transition is moved up by 1.64 eV, which makes the least direct gap 3.82 eV, as in HSE06. The band gap in HSE06 is 3.80 eV, and without phonons nothing is absorbed between the two.", "The transition across r²SCAN's least direct gap is forbidden or nearly so: its Kane energy 2|p|²/m is under 0.01 eV. The first transition at that point whose mean Kane energy is 1 eV or more lies 2.04 eV higher.", "The polarisations' onsets lie close together: their spread, from where one reaches 1 per μm to where all do, is 0.06 eV.", "Up to 11 eV, the mean ε₂, smoothed by 0.1 eV, has 6 peaks, of which the lowest in energy and the most prominent are 0.34 at 4.0 eV, 8.8 at 6.0 eV, 6.8 at 9.5 eV and 7.1 at 10.2 eV.", "The order of its spins splits polarisations that the given structure makes alike, so the spread of the onsets is unsure, and the birefringence may owe something to that order.", "The remaining notes are on the crystal's structure and ground state.", "Without a U, the gap in r²SCAN of a compound with moments on an open d shell can be several times too narrow.", "The ground state leaves out spin–orbit coupling, which is strong on Ru, and can change or remove the moments, and with them the order and any gap."]}, "run_times": {"this_property": ["HSE06 single point with band energies (16 atoms, 36 k-points, bands at 8 k-points, spin-polarised): 43 s on 16 vCPUs (AMD EPYC).", "r²SCAN single point with independent-particle optics (16 atoms, 200 k-points, 127 bands, k·p interpolation between the k-points, spin-polarised): 61 s on 16 vCPUs (AMD EPYC).", "r²SCAN single point with independent-particle optics (16 atoms, 200 k-points, 1 k-point for the optics, 34 empty bands, spin-polarised): 43 s on 16 vCPUs (AMD EPYC).", "Together these used 39 vCPU-minutes."]}}